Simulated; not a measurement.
{"formula": "Pd5SbP", "space_group": "P4/mmm", "property": "Bader charges", "method": {"name": "r²SCAN, with Bader's analysis of the density", "program": "our DFT code", "known_error": "In our tests on over 100 crystals, our DFT code's and VASP's mean charges of an element differed by 0.01 e in the median, and by about 0.3 e at most, in perchlorates, where our DFT code's match a calculation with all the electrons."}, "notes": ["Sites are numbered by element in the order of the structure's list, and are given only where an element's atoms differ by 0.05 e or more.", "A Bader charge is not an oxidation state: in a salt it's usually smaller, and in an alloy it also counts how the atoms share the space.", "Our own script averages the atoms' charges, and gives any maximum of the density on a bond between two like atoms of a non-metal or metalloid to those atoms.", "Electrons between the atoms, as in an electride, count as an atom's unless the density has a maximum there.", "The values leave out spin–orbit coupling."], "structure": {"cell": {"a": 3.957, "c": 7.058}, "sites": [["Pd", "1a", 0, 0, 0], ["Pd", "4i", 0, 0.5, 0.3016], ["Sb", "1c", 0.5, 0.5, 0], ["P", "1b", 0, 0, 0.5]], "relaxed_in": "r²SCAN", "starting_structure": "a calculated one, made by putting other elements into a structure from the Materials Project or the Crystallography Open Database and relaxing it with the learned potential PET-OMat"}, "values": {"mean_charges_e": {"Pd": -0.11, "Sb": 0.5, "P": 0.06}, "charges_of_unlike_sites_e": {"Pd1": -0.26, "Pd2": -0.07}, "mean_basin_volumes_Å3": {"Pd": 16.0, "Sb": 18.1, "P": 12.5}}, "ground_state": {"method": "r²SCAN", "program": "our DFT code", "energy_above_hull_meV_per_atom": 8, "magnetic_order": "none"}, "run_times": {"this_property": ["Our DFT code, r²SCAN single point with Bader charges (7 atoms, 810 k-points): 20 s on 4 vCPUs (AMD EPYC)."]}}